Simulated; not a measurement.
{"series": "Core levels after adsorption of compounds of Mo on bare Pt(111)", "what_changes": "the ligands", "about": "These values are gathered from the members' own records, and the series may have further members that aren't given here. A pair of members is compared in the methods that have both. The methods disagree on it if two put it in opposite orders, each by more than any stated margin, and it's otherwise too close to tell if one is within that margin. Signs are counted likewise. A percentage is null where the mean size is within the margin. Agreement between methods doesn't show that they're right.", "quantities": [{"quantity": "Mo 3d5/2 binding energy from the Fermi level, in eV", "methods_and_checks": ["Plane-wave PAW DFT in VASP 6.6.1, as the difference of total energies with and without a core hole, corrected on a surface for the hole's periodic images. Each functional takes the same structure, which r²SCAN+rVV10 in our DFT code relaxed, mostly from a learned potential's proposal. Each element's binding energies are tied to one measured line, so the functionals' agreement on their size shows little, and it's their changes between members that test them. The runs have a frozen core, and on our test molecules r²SCAN's 2p shifts of Al, Si, P and S were on average 6 to 7% larger than all-electron PySCF's, by up to 0.6 eV, and some metals' were off by as large a share or more. A small shift whose initial- and final-state parts nearly cancel can be off by a larger one. A member with unlike atoms of an element gives the sort that its note names. Unless the quantity names an element, that atom can be of another element from one member to the next, as the one that binds comes first. Outside metals each face has its own zero, its vacuum level, so a change of binding energy between faces includes that of their potentials, and spectra wouldn't show it as it stands. Members can differ in their site and coverage, and their own records have the known errors."], "members": [{"member": "MoO2Cl2", "note": "3d5/2 of Mo in MoO2Cl2, bonded to 2 O and 2 Cl, and to 2 Pt of the surface; its own record has a doubt; its sort is unchecked against measurements", "r²SCAN": 229.83, "RPBE": 229.62, "PBEsol": 229.57}, {"member": "Mo(CO)6", "note": "", "r²SCAN": 227.84, "RPBE": 227.86, "PBEsol": 227.82}], "agreement": {"margin": 0.1, "all methods": {"on_each_member's_sign": {"agree": 2, "disagree": 0}, "on_each_pair's_order": {"agree": 1, "disagree": 0}}, "RPBE against r²SCAN": {"on_each_member's_sign": {"agree": 2, "disagree": 0}, "on_each_pair's_order": {"agree": 1, "disagree": 0}, "mean_difference": -0.095, "mean_absolute_difference_as_percent_of_the_mean_size": 0.1, "mean_absolute_difference_in_changes_between_members_as_percent_of_their_mean_size": 11.6}, "PBEsol against r²SCAN": {"on_each_member's_sign": {"agree": 2, "disagree": 0}, "on_each_pair's_order": {"agree": 1, "disagree": 0}, "mean_difference": -0.14, "mean_absolute_difference_as_percent_of_the_mean_size": 0.1, "mean_absolute_difference_in_changes_between_members_as_percent_of_their_mean_size": 12.1}}}, {"quantity": "shift of the named atom's line from the free molecule's, in eV", "methods_and_checks": ["Plane-wave PAW DFT in VASP 6.6.1, as the difference of total energies with and without a core hole, corrected on a surface for the hole's periodic images. Each functional takes the same structure, which r²SCAN+rVV10 in our DFT code relaxed, mostly from a learned potential's proposal. Each element's binding energies are tied to one measured line, so the functionals' agreement on their size shows little, and it's their changes between members that test them. The runs have a frozen core, and on our test molecules r²SCAN's 2p shifts of Al, Si, P and S were on average 6 to 7% larger than all-electron PySCF's, by up to 0.6 eV, and some metals' were off by as large a share or more. A small shift whose initial- and final-state parts nearly cancel can be off by a larger one. A member with unlike atoms of an element gives the sort that its note names. Unless the quantity names an element, that atom can be of another element from one member to the next, as the one that binds comes first. Outside metals each face has its own zero, its vacuum level, so a change of binding energy between faces includes that of their potentials, and spectra wouldn't show it as it stands. Members can differ in their site and coverage, and their own records have the known errors."], "members": [{"member": "MoO2Cl2", "note": "3d5/2 of Mo in MoO2Cl2, bonded to 2 O and 2 Cl, and to 2 Pt of the surface; counted from free MoO2Cl2's Mo bonded to 2 O and 2 Cl; its own record has a doubt; its sort is unchecked against measurements", "r²SCAN": -4.0, "RPBE": -3.99, "PBEsol": -3.73}, {"member": "Mo(CO)6", "note": "", "r²SCAN": -1.22, "RPBE": -1.32, "PBEsol": -1.14}], "agreement": {"margin": 0.1, "all methods": {"on_each_member's_sign": {"agree": 2, "disagree": 0}, "on_each_pair's_order": {"agree": 1, "disagree": 0}}, "RPBE against r²SCAN": {"on_each_member's_sign": {"agree": 2, "disagree": 0}, "on_each_pair's_order": {"agree": 1, "disagree": 0}, "mean_difference": -0.045, "mean_absolute_difference_as_percent_of_the_mean_size": 2.1, "mean_absolute_difference_in_changes_between_members_as_percent_of_their_mean_size": 4.0}, "PBEsol against r²SCAN": {"on_each_member's_sign": {"agree": 2, "disagree": 0}, "on_each_pair's_order": {"agree": 1, "disagree": 0}, "mean_difference": 0.175, "mean_absolute_difference_as_percent_of_the_mean_size": 6.7, "mean_absolute_difference_in_changes_between_members_as_percent_of_their_mean_size": 6.8}}}, {"quantity": "O 1s binding energy from the Fermi level, in eV", "methods_and_checks": ["Plane-wave PAW DFT in VASP 6.6.1, as the difference of total energies with and without a core hole, corrected on a surface for the hole's periodic images. Each functional takes the same structure, which r²SCAN+rVV10 in our DFT code relaxed, mostly from a learned potential's proposal. Each element's binding energies are tied to one measured line, so the functionals' agreement on their size shows little, and it's their changes between members that test them. The runs have a frozen core, and on our test molecules r²SCAN's 2p shifts of Al, Si, P and S were on average 6 to 7% larger than all-electron PySCF's, by up to 0.6 eV, and some metals' were off by as large a share or more. A small shift whose initial- and final-state parts nearly cancel can be off by a larger one. A member with unlike atoms of an element gives the sort that its note names. Unless the quantity names an element, that atom can be of another element from one member to the next, as the one that binds comes first. Outside metals each face has its own zero, its vacuum level, so a change of binding energy between faces includes that of their potentials, and spectra wouldn't show it as it stands. Members can differ in their site and coverage, and their own records have the known errors."], "members": [{"member": "MoO2Cl2", "note": "1s of O in MoO2Cl2, bonded to Mo, and to Pt of the surface; its own record has a doubt; its sort is unchecked against measurements", "r²SCAN": 529.77, "RPBE": 529.83, "PBEsol": 530.0}, {"member": "Mo(CO)6", "note": "", "r²SCAN": 531.83, "RPBE": 531.79, "PBEsol": 531.87}], "agreement": {"margin": 0.1, "all methods": {"on_each_member's_sign": {"agree": 2, "disagree": 0}, "on_each_pair's_order": {"agree": 1, "disagree": 0}}, "RPBE against r²SCAN": {"on_each_member's_sign": {"agree": 2, "disagree": 0}, "on_each_pair's_order": {"agree": 1, "disagree": 0}, "mean_difference": 0.01, "mean_absolute_difference_as_percent_of_the_mean_size": 0.0, "mean_absolute_difference_in_changes_between_members_as_percent_of_their_mean_size": 4.9}, "PBEsol against r²SCAN": {"on_each_member's_sign": {"agree": 2, "disagree": 0}, "on_each_pair's_order": {"agree": 1, "disagree": 0}, "mean_difference": 0.135, "mean_absolute_difference_as_percent_of_the_mean_size": 0.0, "mean_absolute_difference_in_changes_between_members_as_percent_of_their_mean_size": 9.2}}}, {"quantity": "shift from the substrate's own line, of a surface atom that the species has changed, in eV", "methods_and_checks": ["Plane-wave PAW DFT in VASP 6.6.1, as the difference of total energies with and without a core hole, corrected on a surface for the hole's periodic images. Each functional takes the same structure, which r²SCAN+rVV10 in our DFT code relaxed, mostly from a learned potential's proposal. Each element's binding energies are tied to one measured line, so the functionals' agreement on their size shows little, and it's their changes between members that test them. The runs have a frozen core, and on our test molecules r²SCAN's 2p shifts of Al, Si, P and S were on average 6 to 7% larger than all-electron PySCF's, by up to 0.6 eV, and some metals' were off by as large a share or more. A small shift whose initial- and final-state parts nearly cancel can be off by a larger one. A member with unlike atoms of an element gives the sort that its note names. Unless the quantity names an element, that atom can be of another element from one member to the next, as the one that binds comes first. Outside metals each face has its own zero, its vacuum level, so a change of binding energy between faces includes that of their potentials, and spectra wouldn't show it as it stands. Members can differ in their site and coverage, and their own records have the known errors."], "members": [{"member": "MoO2Cl2", "note": "4f7/2 of surface Pt bonded to 9 Pt, and to O of the species; its own record has a doubt; its sort is unchecked against measurements", "r²SCAN": 0.17, "RPBE": 0.12, "PBEsol": 0.12}, {"member": "Mo(CO)6", "note": "4f7/2 of surface Pt bonded to 9 Pt, and to C of the species; its sort is unchecked against measurements", "r²SCAN": 0.76, "RPBE": 0.68, "PBEsol": 0.66}], "agreement": {"margin": 0.1, "all methods": {"on_each_member's_sign": {"agree": 2, "disagree": 0}, "on_each_pair's_order": {"agree": 1, "disagree": 0}}, "RPBE against r²SCAN": {"on_each_member's_sign": {"agree": 2, "disagree": 0}, "on_each_pair's_order": {"agree": 1, "disagree": 0}, "mean_difference": -0.065, "mean_absolute_difference_as_percent_of_the_mean_size": 14.0, "mean_absolute_difference_in_changes_between_members_as_percent_of_their_mean_size": 5.1}, "PBEsol against r²SCAN": {"on_each_member's_sign": {"agree": 2, "disagree": 0}, "on_each_pair's_order": {"agree": 1, "disagree": 0}, "mean_difference": -0.075, "mean_absolute_difference_as_percent_of_the_mean_size": 16.1, "mean_absolute_difference_in_changes_between_members_as_percent_of_their_mean_size": 8.5}}}]}